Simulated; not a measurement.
{"formula": "NpHIBr", "space_group": "R3m", "property": "band gap", "method": {"name": "HSE06, without phonons or spin–orbit coupling", "program": "dft", "known_error": "We have no test on such magnets, and in our tests on four magnetic dioxides of actinides HSE06 missed the measured gap by 0.3 eV on average."}, "notes": ["Whether the gap is direct is judged in the zone of the magnetic cell, which is 4 times as large as the crystal's primitive cell and folds its bands.", "Spin–orbit coupling, which is left out, splits a partly filled f shell, and may change this gap markedly.", "The remaining notes are on the crystal's structure and ground state.", "A partly filled 5f shell has several states in r²SCAN, and a calculation can end in one that is up to 0.1 eV per atom above the lowest, with another gap and another ranking of the magnetic orders.", "The ground state's moments on neptunium are the spins alone, without the orbital moments that spin–orbit coupling brings. The real moments on neptunium, and their order, may be quite different, or they may vanish.", "r²SCAN puts the filled 5f levels of neptunium too high and the empty ones too low, so the real gap may be much wider than r²SCAN's, as it was by 1.5 to 2 eV in our tests of three dioxides.", "r²SCAN+rVV10 can choose the wrong magnetic order, or give one to a crystal that really has none."], "values": {"band_gap_eV": 3.28, "gap_type": "direct", "least_direct_gap_eV": 3.28, "band_gap_with_spin_orbit_eV": null}, "structure": {"cell": {"a": 4.031, "c": 22.191}, "sites": [["Np", "3a", 0, 0, 0], ["H", "3a", 0, 0, 0.336], ["I", "3a", 0, 0, 0.7654], ["Br", "3a", 0, 0, 0.5805]], "relaxed_in": "r²SCAN+rVV10", "starting_structure": "a calculated one from the Alexandria database"}, "ground_state": {"method": "r²SCAN+rVV10", "program": "dft", "energy_above_hull_meV_per_atom": 0, "band_gap_eV": 1.78, "band_gap_with_spin_orbit_eV": 1.54, "magnetic_order": "antiferromagnetic"}, "notes_on_the_results": {"notes": ["HSE06 with spin–orbit coupling isn't set up here for magnets. The change that the coupling makes in r²SCAN+rVV10 would leave a gap of 3.04 eV, but what it does to this partly filled shell there needn't hold in HSE06."]}, "run_times": {"this_property": ["HSE06 single point with band energies, 2 runs (16 atoms, 20 k-points, bands at 7 k-points, spin-polarised): 20 min each on 16 vCPUs.", "PBEsol+U single point, 2 runs (16 atoms, 6 k-points, spin-polarised): 14 to 54 s each on 4 vCPUs (Intel Xeon).", "PBEsol+U search for the lowest filling of the orbitals (16 atoms, 6 k-points, spin-polarised, light settings): 47 s on 4 vCPUs (Intel Xeon).", "Together these used 11 vCPU-hours."]}}